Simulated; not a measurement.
{"reaction": "Zr(tBu)4 → ZrH(tBu)3 + Me2C=CH2", "what": "β-Hydride elimination from tBu in tetrakis(tert-butyl)zirconium, in the gas", "ligands": {"tBu": "tert-butyl"}, "about": "Each species is calculated as one uncharged molecule in vacuum, in its lowest form found, whatever its form in a real solid, liquid or vapour. Molecules are chosen to fill series, and some have never been made.", "series": ["β-Hydride elimination from tBu in M(tBu)4, in the gas", "β-Hydride elimination from X in ZrX4, in the gas", "β-Hydride elimination from tBu in Zr(tBu)Z3, in the gas"], "method": {"program": "The DFT code, in Gaussian basis sets, with all electrons and scalar relativity (X2C).", "structures": "Shapes, conformers and spins were searched with the learned potential OrbMol-v2. The lowest few of each spin were then relaxed in PBE0-D3(BJ), which also gave the harmonic vibrations. That used x2c-TZVPPall on C and H, and the energies' basis on other atoms.", "energies": "Single points on those structures, each with a search for lower electronic states, in x2c-TZVPPall (quadruple zeta from K on) with added diffuse functions, and with no counterpoise correction. Open shells are unrestricted, and so is a singlet where that lowers it. Each species has the spin that is lowest in ωB97M-V, which is the main method. ωB97M(2) is a double hybrid.", "thermal_terms": "An ideal gas at 1 bar, of rigid rotors with PBE0-D3(BJ)'s unscaled harmonic vibrations. The entropy of modes under about 100 cm⁻¹ is damped by Grimme's formula. Only one conformer counts, so entropies and free energies of floppy molecules are rough. All the methods share these terms, and the spin–orbit shift.", "charges_and_bond_orders": "Intrinsic charges and spin populations come from the DFT code's own form of intrinsic atomic orbitals, and bond orders are Wiberg–Mayer indices in similar orbitals.", "spin_orbit_coupling": "Its shift is that of self-consistent two-component PBE0, in a triple-zeta basis with spin–orbit core potentials on heavy atoms. A light degenerate radical has its first-order lowering instead, and a free F, Cl or Br atom has its hydride's shift plus that lowering (an atom's from the DFT code's built-in PBE atom)."}, "check_against_measurements": "This kind of step is unchecked, as the check had no such case. On 16 measured enthalpies of reductive elimination (of H2, CH4, SiH4 or a halogen, mostly from groups 13 and 14), ωB97M-V is off by a mean of 11 kJ/mol (3.7%), and passes the marks that were set beforehand.", "check_of_the_search": "Of 139 random reactions that were searched again, with 2.5 times the effort and other random starts, 0 of 263 species and 2 of 32 saddles came out over 4 kJ/mol lower. The largest fall in a barrier was 41 kJ/mol (13%). The reaction enthalpies moved by a mean of 0.1 kJ/mol (0.04%). That leaves out 1 whose repeat hadn't ended.", "products_less_reactants": {"enthalpy_at_298_K_kJ_per_mol": {"ωB97M-V": 88.0, "PBE0-D3(BJ)": 95.9, "r²SCAN-D4": 83.6, "ωB97M(2)": 87.2}, "agreement": "The 4 values agree on its sign. They span 12 kJ/mol, or 14% of ωB97M-V's.", "its_parts_kJ_per_mol": {"ωB97M-V electronic energy": 106.0, "spin–orbit shift": 0.1, "PBE0-D3(BJ) zero-point energy": -15.8, "heating to 298 K": -2.3}, "PBE0-D3(BJ)_entropy_at_298_K_J_per_mol_K": 184, "ωB97M-V_Gibbs_energy_at_1_bar_kJ_per_mol": {"298 K": 33, "500 K": -6, "700 K": -44}, "D3(BJ)_dispersion's_part_of_PBE0's_value_kJ_per_mol": 32.0}, "barrier": {"path": "One step, in the reactant's spin, in which a hydrogen moves from the ligand's β carbon to the centre, through a four-membered ring. No other mechanism was searched, and one may be faster.", "search": "It's the lowest found in 40 tries with the learned potential OrbMol-v2, refined in PBE0-D3(BJ). It was followed downhill to both sides in PBE0-D3(BJ) too.", "check_against_measurements": "This reaction counts as unchecked, as the check had too few cases like it. A check on 9 measured activation energies (of β-hydride elimination from alkyls of B, Al and Ga, and of the decay of SiH4, Si2H6 and GeH4) missed its marks, as only 5 gave a saddle in PBE0. With ωB97M-V added for such saddles, 9 of the same cases give one, and ωB97M-V is off by a mean of 10 kJ/mol (6.3%), and most on Si2H6, whose saddle lies under its products. Its changes between like molecules are 83% off, and too few are clear for a verdict.", "from_the_separate_reactants_to_the_saddle_without_tunnelling": {"enthalpy_at_298_K_kJ_per_mol": {"ωB97M-V": 137.7, "PBE0-D3(BJ)": 144.4, "r²SCAN-D4": 136.4, "ωB97M(2)": 139.0}, "agreement": "The 4 values agree on its sign. They span 8 kJ/mol, or 6% of ωB97M-V's.", "its_parts_kJ_per_mol": {"ωB97M-V electronic energy": 147.7, "spin–orbit shift": 0.1, "PBE0-D3(BJ) zero-point energy": -6.7, "heating to 298 K": -3.4}, "PBE0-D3(BJ)_entropy_at_298_K_J_per_mol_K": -5, "ωB97M-V_Gibbs_energy_at_1_bar_kJ_per_mol": {"298 K": 139, "500 K": 139, "700 K": 140}, "D3(BJ)_dispersion's_part_of_PBE0's_value_kJ_per_mol": 0.4}, "saddle_in_PBE0-D3(BJ)": {"imaginary_wavenumber_cm⁻¹": 92, "breaking": [{"bond": "C–H", "length_Å": 1.995, "order": 0.14}, {"bond": "Zr–C", "length_Å": 2.88, "order": 0.2}], "forming": [{"bond": "Zr–H", "length_Å": 1.855, "order": 0.68}], "moving_hydrogen's_intrinsic_charge_e": -0.23, "centre's_intrinsic_charge_e": 1.22, "atoms_Å": "Zr 0.000 0.000 0.000; C 2.313 1.085 -1.361; C 2.218 -0.064 -0.357; C 2.710 -1.348 -1.007; C 3.067 0.248 0.866; H 1.979 2.041 -0.947; H 1.731 0.901 -2.272; H 3.353 1.224 -1.690; H 2.128 -1.629 -1.889; H 2.687 -2.195 -0.316; H 3.753 -1.239 -1.341; H 3.055 -0.572 1.588; H 2.744 1.152 1.388; H 4.117 0.407 0.580; C 0.222 2.746 1.530; C -0.562 1.449 1.723; C -0.296 0.964 3.148; C -2.049 1.775 1.601; H 0.009 3.211 0.566; H -0.044 3.471 2.316; H 1.304 2.603 1.601; H -0.596 1.739 3.870; H -0.856 0.061 3.405; H 0.763 0.761 3.331; H -2.278 2.251 0.645; H -2.692 0.895 1.696; H -2.356 2.469 2.399; C -0.429 -1.670 -3.054; C -1.439 -0.805 -2.361; C -2.758 -1.438 -2.037; C -1.326 0.548 -2.366; H 0.452 -1.101 -3.355; H -0.877 -2.086 -3.963; H -0.108 -2.518 -2.450; H -3.393 -0.772 -1.452; H -3.283 -1.663 -2.972; H -2.658 -2.378 -1.498; H -0.653 1.551 -0.779; H -0.502 1.040 -2.868; H -2.173 1.177 -2.131; C 0.423 -1.975 1.717; C -0.687 -2.082 0.670; C -2.041 -1.996 1.359; C -0.537 -3.412 -0.041; H 0.684 -0.941 2.020; H 1.351 -2.435 1.376; H 0.140 -2.440 2.668; H -2.177 -2.836 2.057; H -2.157 -1.085 1.952; H -2.870 -2.029 0.650; H -1.308 -3.580 -0.794; H 0.434 -3.508 -0.535; H -0.615 -4.245 0.673"}}, "rates": {"method": "Transition-state theory for this one path, with no tunnelling or recrossing. It's capped where the step or its reverse would outrun the collisions of hard spheres 5 Å across. It's the forward rate alone, in the high-pressure limit, so a small molecule at a reactor's pressure can be far slower, and a surface far faster. The rates aren't checked against measurements, and an error of 10 kJ/mol changes one 8-fold at 300 °C. The methods share their entropies, whose error can be tenfold too, and isn't in the spread.", "200 °C": {"log10_of_the_rate_per_s": {"ωB97M-V": -2.4, "PBE0-D3(BJ)": -3.1, "r²SCAN-D4": -2.2, "ωB97M(2)": -2.5}, "spread_across_methods_in_powers_of_ten": 0.9, "in_ωB97M-V": {"set_by": "the saddle", "ΔH_kJ_per_mol": 137, "log10_of_the_prefactor_of_exp(−ΔH/RT)_per_s": 12.7}}, "300 °C": {"log10_of_the_rate_per_s": {"ωB97M-V": 0.4, "PBE0-D3(BJ)": -0.2, "r²SCAN-D4": 0.5, "ωB97M(2)": 0.3}, "spread_across_methods_in_powers_of_ten": 0.7, "in_ωB97M-V": {"set_by": "the saddle", "ΔH_kJ_per_mol": 136, "log10_of_the_prefactor_of_exp(−ΔH/RT)_per_s": 12.8}}, "400 °C": {"log10_of_the_rate_per_s": {"ωB97M-V": 2.3, "PBE0-D3(BJ)": 1.8, "r²SCAN-D4": 2.4, "ωB97M(2)": 2.2}, "spread_across_methods_in_powers_of_ten": 0.6, "in_ωB97M-V": {"set_by": "the saddle", "ΔH_kJ_per_mol": 136, "log10_of_the_prefactor_of_exp(−ΔH/RT)_per_s": 12.8}}}, "species": [{"species": "Zr(tBu)4", "name": "tetrakis(tert-butyl)zirconium", "formula": "C16H36Zr", "spin": "singlet", "starts_relaxed": {"by the learned potential": 32, "by DFT, until clearly higher": 1}, "in_PBE0-D3(BJ)": {"bonds_to_the_centre": [{"ligand": "tBu", "count": 4, "distances_Å": {"Zr–C": 2.256}, "bond_order": 0.78, "relaxed_force_constant_N_per_m": 156, "ligand's_intrinsic_charge_e": -0.34}], "angles_degrees": {"C–Zr–C": [109, 110]}, "centre's_charge_e": {"intrinsic": 1.39, "Bader": 2.12}, "dipole_moment_D": 0.0, "highest_filled_level_eV": -6.26, "orbital_gap_eV": 5.38, "zero_point_energy_kJ_per_mol": 1256.3, "entropy_at_298_K_J_per_mol_K": 704, "strongest_harmonic_infrared_bands_[cm⁻¹,km/mol]": [[809, 119], [1499, 126], [2980, 1017], [3063, 316], [3104, 228]], "atoms_Å": "Zr 0.000 0.000 0.000; C 2.458 1.293 -1.417; C 2.214 0.195 -0.388; C 2.758 -1.126 -0.919; C 2.930 0.551 0.910; H 2.069 2.264 -1.097; H 2.012 1.062 -2.389; H 3.536 1.426 -1.592; H 2.266 -1.443 -1.844; H 2.660 -1.940 -0.196; H 3.831 -1.038 -1.147; H 2.775 -0.194 1.695; H 2.618 1.521 1.307; H 4.016 0.615 0.746; C -0.060 3.002 0.839; C -0.685 1.697 1.319; C -0.256 1.431 2.758; C -2.204 1.812 1.257; H -0.318 3.236 -0.198; H -0.412 3.847 1.451; H 1.031 2.997 0.915; H -0.552 2.267 3.410; H -0.722 0.533 3.174; H 0.827 1.321 2.861; H -2.564 2.058 0.255; H -2.708 0.894 1.574; H -2.558 2.613 1.924; C -0.395 -0.790 -2.990; C -1.116 0.072 -1.959; C -2.532 -0.455 -1.760; C -1.177 1.511 -2.459; H 0.610 -0.423 -3.214; H -0.947 -0.794 -3.943; H -0.305 -1.834 -2.676; H -3.093 0.116 -1.014; H -3.102 -0.392 -2.700; H -2.549 -1.505 -1.455; H -0.185 1.950 -2.602; H -1.687 1.560 -3.432; H -1.734 2.165 -1.782; C 0.624 -2.198 2.122; C -0.412 -1.966 1.028; C -1.804 -1.934 1.649; C -0.337 -3.099 0.011; H 0.629 -1.402 2.873; H 1.639 -2.285 1.725; H 0.416 -3.136 2.657; H -2.036 -2.899 2.124; H -1.898 -1.173 2.428; H -2.591 -1.751 0.911; H -1.099 -3.013 -0.768; H 0.637 -3.159 -0.482; H -0.502 -4.070 0.504"}}, {"species": "ZrH(tBu)3", "name": "tris(tert-butyl)hydridozirconium", "formula": "C12H28Zr", "spin": "singlet", "starts_relaxed": {"by the learned potential": 32, "by DFT, until clearly higher": 3}, "in_PBE0-D3(BJ)": {"bonds_to_the_centre": [{"ligand": "H", "count": 1, "distances_Å": {"Zr–H": 1.884}, "bond_order": 0.78, "relaxed_force_constant_N_per_m": 138, "ligand's_intrinsic_charge_e": -0.32}, {"ligand": "tBu", "count": 1, "distances_Å": {"Zr–C": 2.223}, "bond_order": 0.75, "relaxed_force_constant_N_per_m": 175, "ligand's_intrinsic_charge_e": -0.26}, {"ligand": "tBu", "count": 1, "distances_Å": {"Zr–C": 2.2}, "bond_order": 0.77, "relaxed_force_constant_N_per_m": 190, "ligand's_intrinsic_charge_e": -0.23}, {"ligand": "tBu", "count": 1, "distances_Å": {"Zr–C": 2.249}, "bond_order": 0.75, "relaxed_force_constant_N_per_m": 169, "ligand's_intrinsic_charge_e": -0.28}], "angles_degrees": {"C–Zr–C": [110, 113, 115], "C–Zr–H": [89, 110, 117]}, "centre's_charge_e": {"intrinsic": 1.08, "Bader": 2.03}, "dipole_moment_D": 1.46, "highest_filled_level_eV": -5.73, "orbital_gap_eV": 5.36, "zero_point_energy_kJ_per_mol": 957.2, "entropy_at_298_K_J_per_mol_K": 598, "strongest_harmonic_infrared_bands_[cm⁻¹,km/mol]": [[612, 96], [698, 104], [1548, 205], [2979, 432], [2995, 123]], "atoms_Å": "Zr 0.000 0.000 0.000; H -0.012 0.338 1.853; C -2.585 -0.124 0.265; C -1.827 -1.117 -0.596; C -1.651 -2.423 0.168; C -2.425 -1.333 -1.963; H -3.034 0.681 -0.318; H -3.366 -0.585 0.881; H -1.943 0.360 1.057; H -2.624 -2.875 0.410; H -1.133 -2.289 1.128; H -1.083 -3.156 -0.409; H -1.785 -1.972 -2.577; H -2.564 -0.394 -2.504; H -3.408 -1.825 -1.909; C 2.712 -0.330 0.641; C 1.675 -1.391 0.315; C 1.823 -2.628 1.159; C 1.660 -1.674 -1.183; H 3.699 -0.571 0.219; H 2.468 0.663 0.224; H 2.811 -0.201 1.719; H 1.735 -2.385 2.220; H 1.059 -3.373 0.925; H 2.801 -3.113 1.014; H 1.205 -0.853 -1.790; H 1.105 -2.582 -1.423; H 2.667 -1.753 -1.613; C 1.725 1.997 -2.119; C 0.444 1.741 -1.353; C -0.760 1.887 -2.270; C 0.300 2.603 -0.115; H 1.845 1.287 -2.943; H 2.614 1.917 -1.490; H 1.736 3.003 -2.565; H -1.712 1.722 -1.756; H -0.813 2.903 -2.692; H -0.719 1.189 -3.110; H -0.106 2.062 0.795; H -0.392 3.442 -0.236; H 1.258 2.989 0.239"}}, {"species": "Me2C=CH2", "name": "isobutene", "formula": "C4H8", "smiles": "C=C(C)C", "spin": "singlet"}], "run_times": ["search over shapes, conformers and spins, with the learned potential OrbMol-v2, 3 runs (12 to 53 atoms): 18 to 514 s each on 4 vCPUs (AMD EPYC, Intel Xeon).", "PBE0-D3(BJ) relaxations and vibrations, in the DFT code (53 atoms): 469 s on 32 vCPUs (AMD EPYC).", "single points in four functionals, with PBE0's charges and bond orders, in the DFT code, 2 runs (53 atoms): 397 to 407 s each on 32 vCPUs (AMD EPYC).", "PBE0-D3(BJ) relaxations and vibrations, in the DFT code (41 atoms): 856 s on 16 vCPUs (AMD EPYC).", "single points in four functionals, with PBE0's charges and bond orders, in the DFT code (41 atoms): 477 s on 16 vCPUs (AMD EPYC).", "PBE0-D3(BJ) relaxations and vibrations, in the DFT code (12 atoms): 16 s on 4 vCPUs (AMD EPYC).", "single points in four functionals, with PBE0's charges and bond orders, in the DFT code (12 atoms): 53 s on 4 vCPUs (AMD EPYC).", "PBE0 single points without and with spin–orbit coupling, in the DFT code, 3 runs (41 to 53 atoms): 57 to 73 s each on 16 vCPUs (AMD EPYC).", "PBE0 single points without and with spin–orbit coupling, in the DFT code (12 atoms): 4 s on 4 vCPUs (AMD EPYC).", "search for the saddle point, with the learned potential OrbMol-v2 (53 atoms): 3,425 s on 4 vCPUs (AMD EPYC).", "PBE0-D3(BJ) saddle search and vibrations, in the DFT code (53 atoms): 1,581 s on 32 vCPUs (AMD EPYC)."]}